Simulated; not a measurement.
{"formula": "La12YSn3", "space_group": "P4/mmm", "property": "Bader charges", "method": {"name": "r²SCAN, with Bader's analysis of the density", "program": "our DFT code", "known_error": "In our tests on over 100 crystals, our DFT code's and VASP's mean charges of an element differed by 0.01 e in the median, and by about 0.3 e at most, in perchlorates, where our DFT code's match a calculation with all the electrons."}, "notes": ["Sites are numbered by element in the order of the structure's list, and are given only where an element's atoms differ by 0.05 e or more.", "A Bader charge is not an oxidation state: in a salt it's usually smaller, and in an alloy it also counts how the atoms share the space.", "Our own script averages the atoms' charges, and gives any maximum of the density on a bond between two like atoms of a non-metal or metalloid to those atoms.", "The values leave out spin–orbit coupling.", "The remaining notes are on the crystal's structure and ground state.", "r²SCAN can give a metal moments that are too large, or that the real one lacks, and can choose the wrong order."], "caution": "Some of these results are doubtful; see the notes after them.", "structure": {"cell": {"a": 5.088, "c": 20.6}, "sites": [["La", "1a", 0, 0, 0], ["La", "1b", 0, 0, 0.5], ["La", "2g", 0, 0, 0.2555], ["La", "4i", 0, 0.5, 0.1324], ["La", "4i", 0, 0.5, 0.3784], ["Y", "1c", 0.5, 0.5, 0], ["Sn", "1d", 0.5, 0.5, 0.5], ["Sn", "2h", 0.5, 0.5, 0.2561]], "relaxed_in": "r²SCAN", "starting_structure": "a calculated one from the Alexandria database"}, "values": {"mean_charges_e": null}, "ground_state": {"method": "r²SCAN", "program": "our DFT code", "energy_above_hull_meV_per_atom": 29, "magnetic_order": "antiferromagnetic"}, "notes_on_the_results": {"notes": ["A run for this analysis departs from the ground state's: a moment differs by 0.64 μB. So one of the two isn't converged, or they are in different states. For that reason its figures, which follow, don't count as the crystal's values.", "Bader charges, in e, as each element's mean: La +0.46, Y +0.06 and Sn −1.84.", "Where an element's atoms differ, their charges by site are: La1 −0.05, La2 +0.60, La3 +0.56, La4 +0.32 and La5 +0.63.", "The atoms' regions have mean volumes, in Å³, of: La 31.1, Y 32.8 and Sn 42.4."]}, "run_times": {"this_property": ["Our DFT code, r²SCAN single point with Bader charges (32 atoms, 196 k-points, spin-polarised): 36 min on 32 vCPUs (Intel Xeon)."]}}